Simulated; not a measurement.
{"formula": "K3YAs2O6", "space_group": "P-3m1", "property": "spin–orbit splittings at the band edges", "method": {"name": "r²SCAN with spin–orbit coupling", "program": "dft", "known_error": "In our tests on 11 semiconductors with no atom heavier than tellurium, r²SCAN's split-off energies were typically 5% under the measured ones (in Carrier and Wei, arXiv:cond-mat/0403409), while its gaps are usually too narrow, and its spin splittings have had only one test against measurement (Sakano et al., arXiv:1205.3005)."}, "notes": ["The bands, and so the gap, were made self-consistent with spin–orbit coupling, with no atom moved.", "The crystal has an inversion, which with time reversal keeps every level twofold, so no band's spins are split.", "The remaining notes are on the crystal's structure and ground state.", "The gap in r²SCAN is typically 20 to 30% too narrow, by our tests."], "structure": {"cell": {"a": 5.848, "c": 7.011}, "sites": [["K", "1a", 0, 0, 0], ["K", "2d", "1/3", "2/3", 0.336], ["Y", "1b", 0, 0, 0.5], ["As", "2d", "1/3", "2/3", 0.8049], ["O", "6i", 0.1789, 0.8211, 0.69]], "relaxed_in": "r²SCAN", "starting_structure": "a guess, made by putting other elements into another crystal's structure, and relaxing or resizing it with learned potentials"}, "values": {"r²SCAN_gap_without_the_coupling_eV": 3.98, "r²SCAN_gap_with_the_coupling_eV": 3.98, "valence_top_at": "Γ", "conduction_bottom_at": "K", "valence_spin_splitting_meV": 0, "valence_spin_splitting_coefficient_α_eV_Å": 0, "conduction_spin_splitting_meV": 0, "conduction_spin_splitting_coefficient_α_eV_Å": 0}, "ground_state": {"method": "r²SCAN", "program": "dft", "energy_above_hull_meV_per_atom": 0, "magnetic_order": "none"}, "notes_on_the_results": {"notes": ["Without the coupling, neither edge is a threefold level that lies clear of the other bands, so no split-off energy is given."]}, "run_times": {"this_property": ["r²SCAN+SOC single point with band energies (12 atoms, 4×4×4 k-mesh, with a search for the band edges over many further k-points): 9 s on 16 vCPUs (Intel Xeon)."]}}